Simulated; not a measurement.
{"formula": "MgSn(PO4)2", "space_group": "C2/m", "property": "electronic permittivity and Born charges", "method": {"name": "HSE06 perturbation theory, with the ions held, on the structure from r²SCAN", "program": "dft", "known_error": "In our tests of HSE06 on 19 crystals without moments, the electronic permittivity was typically 2% from the measured one, and at worst 35% too low."}, "notes": ["The indices and the reflectance, at normal incidence, hold well below the gap and above the vibrations, and the polarisability is by Clausius and Mossotti's relation. A single permittivity is a mean over directions, and the single index and the reflectance follow from the mean electronic permittivity. The principal indices are listed lowest first, and the birefringence is their spread.", "Tensors have x along a and y in the plane of a and b, and a Born tensor is that of the atom at its site's listed position, with a row for each direction of the field. An element's sites are numbered in the structure's order.", "The structure's stability wasn't tested in HSE06.", "The values leave out spin–orbit coupling.", "The remaining notes are on the crystal's structure and ground state.", "The gap in r²SCAN is typically 20 to 30% too narrow, by our tests."], "structure": {"cell": {"a": 7.917, "b": 5.265, "c": 6.558, "beta": 91.28}, "sites": [["Mg", "2a", 0, 0, 0], ["Sn", "2c", 0, 0, 0.5], ["P", "4i", 0.3488, 0, 0.2544], ["O", "4i", 0.2432, 0, 0.0644], ["O", "4i", 0.2499, 0, 0.4537], ["O", "8j", 0.0347, 0.2584, 0.7385]], "relaxed_in": "r²SCAN", "starting_structure": "a calculated one, made by putting other elements into a structure from the Materials Project or the Crystallography Open Database and relaxing it with the learned potential PET-OMat"}, "values": {"electronic_permittivity": 2.82, "refractive_index": 1.68, "principal_refractive_indices": [1.658, 1.687, 1.689], "birefringence": 0.031, "reflectance_below_the_gap": 0.064, "electronic_polarisability_Å3_per_formula_unit": 12.3, "electronic_permittivity_tensor": [[2.84, 0, 0.04], [0, 2.85, 0], [0.04, 0, 2.77]], "born_charges_e": [{"site": "Mg", "mean": 2.31, "tensor": [[2.26, 0, -0.22], [0, 2.07, 0], [0.28, 0, 2.59]]}, {"site": "Sn", "mean": 4.23, "tensor": [[4.39, 0, 0.54], [0, 4.46, 0], [-0.37, 0, 3.82]]}, {"site": "P", "mean": 3.63, "tensor": [[3.65, 0, -0.49], [0, 4.02, 0], [0.45, 0, 3.24]]}, {"site": "O1", "mean": -1.55, "tensor": [[-1.72, 0, -0.39], [0, -1.15, 0], [-0.63, 0, -1.8]]}, {"site": "O2", "mean": -1.68, "tensor": [[-2.22, 0, 0.88], [0, -1.16, 0], [0.55, 0, -1.65]]}, {"site": "O3", "mean": -1.83, "tensor": [[-1.52, -0.78, -0.08], [-0.79, -2.49, -0.27], [-0.16, -0.27, -1.5]]}]}, "ground_state": {"method": "r²SCAN", "program": "dft", "energy_above_hull_meV_per_atom": 11, "magnetic_order": "none"}, "run_times": {"this_property": ["HSE06 single point (12 atoms, 18 k-points): 20 s on 16 vCPUs (Intel Xeon).", "HSE06 DFPT permittivity and Born charges with their ground state (12 atoms, 18 k-points, further k-points of its own for the field's response): 23 s on 16 vCPUs (AMD EPYC).", "Together these used 11 vCPU-minutes."]}}